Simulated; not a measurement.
{"material": "amorphous Ca₂La₂O₅ on Si", "family": "amorphous insulators on silicon, germanium and other cubic channels", "design": {"channel": "Si", "host": "La", "guest": "Ca", "share": 0.5, "nitrogen": 0}, "what": "band alignment of amorphous Ca₂La₂O₅ and Si(001), as the mean of 10 stacks", "method": "A stack is periodic, with two abrupt interfaces on Si(001), and has no native oxide, interlayer, hydrogen or fixed charge. The insulator has just enough extra anions to take the electrons of the faces' cut bonds. The insulator was melted and quenched between the faces by the learned potential PET-MAD, with every mass set to 25 u, under restraints that keep the channel whole, its back bonds free of anions, the anions apart and the film unpolarised. Then r²SCAN relaxed it for up to about eight steps at one k-point, with the channel's inner planes held, and lined up the two sides by the potentials at their atoms. The insulator's edges are medians over 6 cells of the glass alone, which PET-MAD quenched and r²SCAN relaxed. They are from PBE0 with 1/ε∞ of exact exchange, in one snapshot of PET-MAD's zero-point and 300 K vibrations. The channel's edges are HSE06's at r²SCAN's lattice, with the valence edge raised as spin–orbit coupling raises r²SCAN's. The code is our DFT code, but for the channel's lattice and spin–orbit shift and the glass's ε∞, which are VASP's. The optical permittivity is from r²SCAN in VASP.", "check_against_measurements": {"summary": "This method failed its check, against internal photoemission from one group on 12 channels and photoemission from seven groups on silicon. Between channels, a change in the insulator's conduction edge over the channel's valence edge was 0.68 eV off (root mean square), where 0.5 was allowed and predicting no change gives 0.70. A change of insulator was 0.69 eV off for electrons, against 0.64, and 0.87 for holes, against 0.92. Without silica, both were about twice as far off as predicting no change. Against internal photoemission, the conduction edges of insulators other than silica lay 0.5 eV too low on silicon, on average, and 0.5 eV too high on germanium. Barriers for holes were 0.7 eV too high on average, and Al₂O₃'s and HfO₂'s on silicon 0.9 to 2.3 eV too high. Nine of the alloy channels weren't compared, SiGe among them. The channel's gap, which the barrier for electrons subtracts, is unchecked, as are the density, the permittivity and the bonds.", "properties": {}}, "caveats": ["The potential feels no long-range field, and it sets where the ions near the interface end up, and so the interface's dipole. Melting eight pairs again in r²SCAN moved their mean barriers by up to 0.7 eV, and the standard errors leave that out.", "A stack has a gap if r²SCAN gives it over 0.3 eV at its one k-point. The others are averaged in, and the mean is unsound if they are the majority.", "By our own rule, a cell is partly crystallised if its cations' strongest Bragg peak is over half a perfect crystal's. Glassy ones have 0.15 to 0.4 of it, and some lie between.", "The hybrid's gaps of these glasses can miss those of real films by about 2 eV either way. Silica's is 9.9 eV against a measured 8.9 (Afanas'ev and Stesmans, 2000)."], "against_photoemission": "This very pair wasn't compared. In the check's AlLaO₃ on Si, the insulator's conduction edge over the channel's valence edge is within 0.1 eV of one group's measured value, and the barrier for holes is 0.36 eV above what follows from that group's gap of the insulator. In the check's LaLuO₃ on Si, the insulator's conduction edge over the channel's valence edge is 0.12 eV below one group's measured value, and the barrier for holes is 0.21 eV above what follows from that group's gap of the insulator. In the check's LaScO₃ on Si, the insulator's conduction edge over the channel's valence edge is 0.18 eV below one group's measured value, and the barrier for holes is within 0.1 eV of what follows from that group's gap of the insulator. This design may miss by another amount.", "percent_of_stacks_with_a_gap": 100.0, "channel_gap_ev": 1.117, "values": {"electron_barrier_ev": 1.718, "hole_barrier_ev": 2.22, "insulator_gap_ev": 5.055, "density_g_cm3": 4.47, "optical_permittivity": 3.623}, "standard_errors_of_sampling": {"electron_barrier_ev": 0.113, "hole_barrier_ev": 0.082, "insulator_gap_ev": 0.112, "density_g_cm3": 0.034, "optical_permittivity": 0.024}, "standard_deviation_between_stacks_ev": 0.234, "with_the_glass_edges_from": {"r2scan": {"electron_barrier_ev": 1.151, "hole_barrier_ev": 1.118}, "hse06": {"electron_barrier_ev": 1.435, "hole_barrier_ev": 1.792}, "dielectric_dependent_pbe0_at_rest": {"electron_barrier_ev": 1.837, "hole_barrier_ev": 2.323}}, "partly_crystallised_but_counted_with_the_rest": {"stacks": "0 of 10", "cells_of_the_glass": "0 of 6"}, "definitions": "The barrier for holes is the channel's valence edge less the insulator's, and that for electrons is the insulator's conduction edge less the channel's. By our own rule, the glass's valence edge passes over one filled level for every 20 anions, which in oxides usually puts it 0.2 to 0.7 eV under the highest, and with nitrogen can put it further. Its conduction edge passes over up to as many empty levels that are spread over fewer than ten atoms.", "run_times": ["r²SCAN and HSE06 on the channel's crystal in our DFT code (8 atoms): 26 s on 16 vCPUs (Intel Xeon).", "melt, quench and vibrations of the glass with PET-MAD, 6 runs (99 atoms): 1,906 to 2,664 s each on 4 vCPUs (AMD EPYC).", "r²SCAN relaxation of the glass in our DFT code, 6 runs (99 atoms): 201 to 595 s each on 16 vCPUs (AMD EPYC).", "levels of the glass in our DFT code, once with HSE06 and twice with dielectric-dependent PBE0, 6 runs (99 atoms): 333 to 953 s each on 16 vCPUs (AMD EPYC, Intel Xeon).", "melt and quench of the insulator on the channel with PET-MAD, 10 runs (212 atoms): 420 to 1,772 s each on 16 vCPUs (AMD EPYC, Intel Xeon).", "r²SCAN relaxation of the stack in our DFT code, 10 runs (212 atoms): 165 to 870 s each on 16 vCPUs (AMD EPYC, Intel Xeon)."]}